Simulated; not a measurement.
{"material": "HfO2 with Sc on 6.25% of the cation sites and compensating vacancies on 1.56% of the O sites, as a (001) film at 0% biaxial strain", "wanted": "its permittivity, stiffness and piezoelectric constants", "series": ["Fluorite oxides with 2 Sc on cation sites and 1 anion vacancy, in a cell of 32 formula units, as a (001) film at 0% strain: the host changes", "HfO2 with 2 X on cation sites and 1 anion vacancy, in a cell of 32 formula units, as a (001) film at 0% strain: the element X changes", "HfO2 with 2n Sc on cation sites and n anion vacancies, in a cell of 32 formula units, as a (001) film at 0% strain: the number n changes", "HfO2 with 2 Sc on cation sites and 1 anion vacancy, in a cell of 32 formula units, as a (001) film: the strain changes"], "method": "Plane-wave PAW DFT in our DFT code, at 0 K, in a neutral periodic cell of 32 formula units, Hf30Sc2O63, with a smooth cutoff centred at 570 eV (510 in HSE06). Structures were searched with the learned potential PET-MAD, and relaxed on the forces of r²SCAN+rVV10. The cations are in one fixed quasi-random arrangement. Vacancies and guest anions are on the lowest sites that a search of each stress-free phase found. The search for the tetragonal phase leans against forms in which Hf and Zr lose their eighth bond, so such a form can lie lower. The film is a bulk cell with no surfaces, whose plane is held at this strain from the same composition's stress-free polar phase (positive is tensile). It can stretch and shear out of that plane. The other phases are clamped to that plane, each in the lowest of the orientations that fit it best. One that wasn't found may last in an orientation that fits less well. Values in r²SCAN, PBEsol and LDA are each relaxed again in that functional, on its own lattice. Gaps are between the last filled and the first empty level on four k-points that include Γ, after a search for lower electronic states, and HSE06's are on the r²SCAN+rVV10 structures. Optical permittivities and Born charges are by perturbation theory, on k-points that our DFT code refines. The ions' harmonic response, the stiffness and the Berry phases are by finite differences on the k-point (¼, ¼, ¼).", "definitions": "Permittivities are relative and at fixed strain, stiffnesses are at fixed field, and piezoelectric constants are the proper ones. All are those of one domain, with no part from moving walls, hopping defects or a change of phase. Axes 1, 2 and 3 are x, y and z, which lie along or near each cell's a, b and c. In the polar phase a is the long axis, and c points along the polarisation as counted from the fluorite structure. The tetragonal phase has a cell like the fluorite's, and its fourfold axis is that of its largest shift, which is usually a. d33f is along the normal of the film, with the plane across it clamped. A mean is a third of the trace. Stiffnesses are the slopes of the stress in the strained state, and C13 is that of σ3. The effective polar frequency is that at which one vibration with all the Born charges' strength would give the ions' part of the permittivity. The shifts are means along axis 3, for a field or a strain along it, and linearity is tested only there. Coordinations are Hoppe's effective ones.", "known_errors": ["Mean errors of r²SCAN+rVV10 against measurements at room temperature, with marks that were set beforehand: monoclinic and polar fluorites' static permittivity, 17% on 4 values (mark 25%); bulk yttria-stabilised zirconia's static permittivity, 21% on 4 values (mark 20%) and 44% on 1 change with doping, which misses; doped tetragonal and cubic films' static permittivity, 41% on 6 values (mark 25%), which misses; yttria-stabilised zirconia's optical permittivity, 9% on 1 value (mark 10%).", "For HfO2 and its alloys alone, the sizes were off by these amounts: static permittivity −31 to +145% (8 values).", "For ZrO2 and its alloys alone, the sizes were off by these amounts: static permittivity −11 to +27% (6 values); optical permittivity +9% (1 value).", "Laboratories differ by up to about half on these permittivities. Stiffnesses, piezoelectric constants, strained films and uncompensated vacancies weren't checked against measurements.", "Against denser k-meshes, in one or two doped cells, the semilocal permittivities, stiffnesses and e33 moved by 0.2% at most, and the shears' e by under 2%, but the one k-point splits tetragonal HfO2's two equal principal values by up to 6%.", "In 16 polar cells VASP, along our DFT code's patterns of shifts, differed on average by 2.9% in the ions' part of ε33, 3.7% in e33 and 0.6% in C33.", "In 3 doped hafnias, the standard deviation between two or three quasi-random arrangements was 0 to 2% in the monoclinic phase's mean static permittivity, 1 to 5% in the polar one's, 18 to 39% in the tetragonal one's and 7 to 43% in e33.", "In 5 doped zirconias, the standard deviation between two or three quasi-random arrangements was 0 to 1% in the monoclinic phase's mean static permittivity, 1 to 10% in the polar one's, 2 to 7% in the tetragonal one's and 3 to 32% in e33."], "doubts": ["Some of these results are doubtful; see the notes after them."], "phases": {"polar orthorhombic (Pca2₁)": {"mean_static_permittivity": {"r²SCAN+rVV10": 20.8, "r²SCAN": 21.4, "PBEsol": 22.1, "LDA": 20.9}, "static_permittivity_normal_to_the_film": {"r²SCAN+rVV10": 21.7, "r²SCAN": 22.3, "PBEsol": 22.7, "LDA": 21.4}, "static_permittivity_11_22_33": {"r²SCAN+rVV10": [18.5, 22.1, 21.7], "r²SCAN": [19.0, 22.9, 22.3], "PBEsol": [19.7, 23.9, 22.7], "LDA": [18.8, 22.7, 21.4]}, "mean_optical_permittivity": {"r²SCAN+rVV10": 4.7, "r²SCAN": 4.67, "PBEsol": 5.1, "LDA": 5.12}, "e33_C_per_m2": {"r²SCAN+rVV10": -1.25, "r²SCAN": -1.13, "PBEsol": -1.2, "LDA": -1.33}, "e31_C_per_m2": {"r²SCAN+rVV10": -1.36, "r²SCAN": -1.61, "PBEsol": -1.35, "LDA": -1.08}, "e32_C_per_m2": {"r²SCAN+rVV10": -1.34, "r²SCAN": -1.34, "PBEsol": -1.3, "LDA": -1.27}, "e15_C_per_m2": {"r²SCAN+rVV10": -0.2, "r²SCAN": -0.26, "PBEsol": -0.2, "LDA": -0.13}, "e24_C_per_m2": {"r²SCAN+rVV10": 0.61, "r²SCAN": 0.6, "PBEsol": 0.65, "LDA": 0.69}, "d33f_pm_per_V": {"r²SCAN+rVV10": -3.08, "r²SCAN": -2.8, "PBEsol": -3.09, "LDA": -3.3}, "C11_C22_C33_GPa": {"r²SCAN+rVV10": [397, 405, 405], "r²SCAN": [376, 403, 406], "PBEsol": [378, 386, 387], "LDA": [415, 406, 402]}, "C23_C13_C12_GPa": {"r²SCAN+rVV10": [133, 119, 155], "r²SCAN": [132, 111, 144], "PBEsol": [130, 118, 149], "LDA": [139, 134, 168]}, "C44_C55_C66_GPa": {"r²SCAN+rVV10": [92, 91, 129], "r²SCAN": [90, 86, 125], "PBEsol": [85, 85, 122], "LDA": [89, 94, 131]}, "gap_eV": {"r²SCAN+rVV10": 3.89, "r²SCAN": 3.99, "PBEsol": 3.52, "LDA": 3.46, "HSE06": 5.06}, "lattice_constants_A": {"r²SCAN+rVV10": [5.224, 5.019, 5.055], "r²SCAN": [5.24, 5.03, 5.07], "PBEsol": [5.221, 5.017, 5.053], "LDA": [5.174, 4.977, 5.009]}, "what_explains_them_in_r²SCAN+rVV10": {"angles_deg": [89.8, 89.8, 90.0], "volume_per_cation_site_A3": 33.14, "density_g_per_cm3": 10.105, "by_element": {"Sc": {"coordination": 6.2, "bond_A": 2.136, "bader_charge_e": 2.12, "mean_born_charge_e": 3.9, "shift_against_O_pm_per_MV_per_cm": 0.88, "shift_against_O_pm_per_percent_of_strain": -1.27}, "Hf": {"coordination": 6.7, "bond_A": 2.128, "bader_charge_e": 2.73, "mean_born_charge_e": 5.17, "shift_against_O_pm_per_MV_per_cm": 0.68, "shift_against_O_pm_per_percent_of_strain": -0.93}, "O": {"coordination": 3.4, "bond_A": 2.128, "bader_charge_e": -1.37, "mean_born_charge_e": -2.59}}, "mean_stress_in_the_plane_GPa": 0.1, "anions'_mean_polar_shift_A": 0.273, "vacancies'_and_guest_anions'_sites": [{"what": "anion vacancy", "bonded_sites": ["Hf", "Hf", "Sc"], "nearest_dopant_A": 2.0}], "effective_polar_frequency_per_cm": 311, "ions'_part_of_the_permittivity_33": {"linear": 17.0, "between fields of ±1 MV/cm": 17.0}, "with_the_ions_clamped": {"e33_C_per_m2": 0.59, "C33_GPa": 449}, "ions'_part_of_e33_C_per_m2": {"linear": -1.83, "between strains of ±0.5%": -1.84}}}, "tetragonal (P4₂/nmc)": {"orientation": "It has its fourfold axis in the film's plane.", "mean_static_permittivity": {"r²SCAN+rVV10": 28.1, "r²SCAN": 28.1, "PBEsol": 28.8, "LDA": 28.0}, "static_permittivity_normal_to_the_film": {"r²SCAN+rVV10": 32.7, "r²SCAN": 33.0, "PBEsol": 33.5, "LDA": 32.3}, "static_permittivity's_principal_values": {"r²SCAN+rVV10": [18.9, 32.1, 33.2], "r²SCAN": [18.8, 32.2, 33.3], "PBEsol": [20.1, 32.5, 33.7], "LDA": [20.1, 31.5, 32.5]}, "mean_optical_permittivity": {"r²SCAN+rVV10": 4.68, "r²SCAN": 4.65, "PBEsol": 5.07, "LDA": 5.11}, "gap_eV": {"r²SCAN+rVV10": 4.49, "r²SCAN": 4.54, "PBEsol": 4.07, "LDA": 4.06, "HSE06": 5.68}, "lattice_constants_A": {"r²SCAN+rVV10": [5.224, 5.019, 5.072], "r²SCAN": [5.24, 5.03, 5.089], "PBEsol": [5.221, 5.017, 5.074], "LDA": [5.174, 4.977, 5.026]}, "share_of_Hf_and_Zr_with_eight_bonds_of_those_that_vacancies_allow": {"r²SCAN+rVV10": 0.53, "r²SCAN": 0.53, "PBEsol": 0.53, "LDA": 0.53}, "what_explains_them_in_r²SCAN+rVV10": {"angles_deg": [90.2, 90.3, 90.0], "volume_per_cation_site_A3": 33.24, "density_g_per_cm3": 10.072, "by_element": {"Sc": {"coordination": 6.0, "bond_A": 2.133, "bader_charge_e": 2.12, "mean_born_charge_e": 3.86, "shift_against_O_pm_per_MV_per_cm": 1.06}, "Hf": {"coordination": 6.6, "bond_A": 2.131, "bader_charge_e": 2.73, "mean_born_charge_e": 5.19, "shift_against_O_pm_per_MV_per_cm": 1.13}, "O": {"coordination": 3.4, "bond_A": 2.131, "bader_charge_e": -1.37, "mean_born_charge_e": -2.59}}, "mean_stress_in_the_plane_GPa": 0.6, "anions'_mean_tetragonal_shift_along_a_b_c_A": [0.28, 0.0, 0.0], "vacancies'_and_guest_anions'_sites": [{"what": "anion vacancy", "bonded_sites": ["Hf", "Hf", "Hf", "Sc"], "nearest_dopant_A": 2.1}], "effective_polar_frequency_per_cm": 256, "ions'_part_of_the_permittivity_33": {"linear": 27.9, "between fields of ±1 MV/cm": 28.0}}}, "monoclinic (P2₁/c)": {"orientation": "It has its long axis (when stress-free) along the film's normal and its twofold axis in the film's plane.", "mean_static_permittivity": {"r²SCAN+rVV10": 17.1, "r²SCAN": 17.5, "PBEsol": 18.0, "LDA": 17.2}, "static_permittivity_normal_to_the_film": {"r²SCAN+rVV10": 14.7, "r²SCAN": 15.0, "PBEsol": 15.4, "LDA": 14.6}, "static_permittivity's_principal_values": {"r²SCAN+rVV10": [14.3, 18.2, 18.7], "r²SCAN": [14.6, 18.8, 19.0], "PBEsol": [15.0, 19.2, 19.8], "LDA": [14.3, 18.3, 19.0]}, "mean_optical_permittivity": {"r²SCAN+rVV10": 4.57, "r²SCAN": 4.54, "PBEsol": 4.94, "LDA": 4.97}, "gap_eV": {"r²SCAN+rVV10": 4.08, "r²SCAN": 4.16, "PBEsol": 3.69, "LDA": 3.63, "HSE06": 5.26}, "lattice_constants_A": {"r²SCAN+rVV10": [5.224, 5.019, 5.25], "r²SCAN": [5.24, 5.03, 5.279], "PBEsol": [5.221, 5.017, 5.262], "LDA": [5.174, 4.977, 5.214]}, "what_explains_them_in_r²SCAN+rVV10": {"angles_deg": [98.7, 90.0, 90.0], "volume_per_cation_site_A3": 34.02, "density_g_per_cm3": 9.844, "by_element": {"Sc": {"coordination": 6.1, "bond_A": 2.124, "bader_charge_e": 2.11, "mean_born_charge_e": 3.86, "shift_against_O_pm_per_MV_per_cm": 0.52}, "Hf": {"coordination": 6.7, "bond_A": 2.121, "bader_charge_e": 2.72, "mean_born_charge_e": 5.11, "shift_against_O_pm_per_MV_per_cm": 0.4}, "O": {"coordination": 3.4, "bond_A": 2.122, "bader_charge_e": -1.36, "mean_born_charge_e": -2.55}}, "mean_stress_in_the_plane_GPa": -0.9, "vacancies'_and_guest_anions'_sites": [{"what": "anion vacancy", "bonded_sites": ["Hf", "Hf", "Sc"], "nearest_dopant_A": 2.1}], "effective_polar_frequency_per_cm": 348, "ions'_part_of_the_permittivity_33": {"linear": 10.3, "between fields of ±1 MV/cm": 10.3}}}}, "r²SCAN+rVV10_structure_of_the_polar_phase": {"cell_A": [[10.448, 0.0, 0.0], [0.0, 10.037, 0.0], [0.035, 0.033, 10.111]], "fractional_positions": {"Sc": "0.9846 0.9951 0.9977; 0.7760 0.4709 0.7395", "Hf": "0.9832 0.9906 0.5027; 0.0143 0.7575 0.7541; 0.0174 0.7602 0.2502; 0.9810 0.4915 0.9977; 0.9835 0.4918 0.4985; 0.0174 0.2560 0.7516; 0.0171 0.2583 0.2478; 0.7674 0.9880 0.7503; 0.7694 0.9949 0.2527; 0.7422 0.7685 0.0179; 0.7346 0.7575 0.5001; 0.7665 0.4915 0.2512; 0.7354 0.2579 0.0010; 0.7339 0.2566 0.4983; 0.4841 0.9919 0.9964; 0.4830 0.9949 0.4969; 0.4990 0.7654 0.7407; 0.5149 0.7595 0.2496; 0.4870 0.4913 0.0018; 0.4861 0.4893 0.5024; 0.5184 0.2596 0.7515; 0.5159 0.2595 0.2495; 0.2602 0.9934 0.7501; 0.2656 0.9912 0.2479; 0.2313 0.7594 0.0007; 0.2304 0.7581 0.4990; 0.2675 0.4894 0.7510; 0.2669 0.4914 0.2502; 0.2325 0.2598 0.0024; 0.2330 0.2589 0.4993", "O": "0.8619 0.8504 0.8768; 0.8810 0.8511 0.6270; 0.8682 0.8554 0.3777; 0.8819 0.8557 0.1309; 0.9172 0.5937 0.8227; 0.8172 0.5875 0.5655; 0.9344 0.5897 0.3182; 0.8147 0.5906 0.0701; 0.8731 0.3456 0.8751; 0.8854 0.3494 0.6224; 0.8666 0.3551 0.3740; 0.8831 0.3579 0.1249; 0.9339 0.0846 0.8103; 0.8131 0.0853 0.5681; 0.9342 0.0914 0.3234; 0.8166 0.0919 0.0737; 0.6178 0.8623 0.8736; 0.6288 0.8942 0.6258; 0.6161 0.8937 0.3756; 0.6329 0.9013 0.1265; 0.5734 0.6545 0.5837; 0.6837 0.6620 0.3194; 0.5722 0.6602 0.0686; 0.6215 0.3978 0.8744; 0.6333 0.3886 0.6232; 0.6171 0.3958 0.3746; 0.6336 0.3940 0.1259; 0.6805 0.1525 0.8248; 0.5653 0.1597 0.5693; 0.6822 0.1613 0.3196; 0.5641 0.1614 0.0678; 0.3615 0.8565 0.8719; 0.3772 0.8584 0.6203; 0.3656 0.8547 0.3725; 0.3859 0.8554 0.1214; 0.4440 0.5917 0.8217; 0.3215 0.5942 0.5747; 0.4348 0.5910 0.3232; 0.3192 0.5913 0.0709; 0.3700 0.3555 0.8757; 0.3840 0.3552 0.6260; 0.3680 0.3562 0.3763; 0.3826 0.3553 0.1260; 0.4362 0.0844 0.8147; 0.3145 0.0901 0.5680; 0.4341 0.0897 0.3179; 0.3186 0.0883 0.0660; 0.1156 0.8928 0.8748; 0.1304 0.8940 0.6255; 0.1166 0.8959 0.3761; 0.1363 0.8912 0.1276; 0.1821 0.6569 0.8202; 0.0666 0.6589 0.5716; 0.1833 0.6593 0.3213; 0.0647 0.6601 0.0686; 0.1185 0.3969 0.8750; 0.1350 0.3956 0.6256; 0.1172 0.3944 0.3744; 0.1335 0.3981 0.1251; 0.1856 0.1628 0.8206; 0.0668 0.1599 0.5691; 0.1855 0.1614 0.3176; 0.0685 0.1627 0.0703"}}, "notes_on_the_results": {"doubts": ["In every method the tetragonal cell has distorted with the cell's own period, and only 53% of the Hf and Zr that could have eight bonds keep them. That can halve its permittivity."]}, "run_times": ["one phase's search with PET-MAD, and its r²SCAN+rVV10 relaxations in our DFT code, 3 runs (95 atoms): 795 to 1,087 s each on 4 vCPUs (AMD EPYC).", "one phase's search with PET-MAD, and its r²SCAN+rVV10 relaxations in our DFT code, 3 runs (95 atoms): 920 to 1,996 s each on 8 vCPUs (AMD EPYC).", "one phase's r²SCAN+rVV10 relaxations in our DFT code as a clamped film, with starts and steps from PET-MAD, 3 runs (95 atoms): 236 to 1,129 s each on 8 vCPUs (AMD EPYC 9755, Intel Xeon).", "r²SCAN+rVV10 relaxations and responses to fields and strains, for 3 phases, in our DFT code (95 atoms): 7,426 s on 16 vCPUs (Intel Xeon).", "the phases relaxed again in r²SCAN, in our DFT code, with steps from PET-MAD (95 atoms): 277 s on 8 vCPUs (AMD EPYC 9755).", "r²SCAN relaxations and responses to fields and strains, for 3 phases, in our DFT code (95 atoms): 1,942 s on 16 vCPUs (AMD EPYC).", "the phases relaxed again in PBEsol, in our DFT code, with steps from PET-MAD (95 atoms): 267 s on 8 vCPUs (AMD EPYC 9755).", "PBEsol relaxations and responses to fields and strains, for 3 phases, in our DFT code (95 atoms): 2,805 s on 16 vCPUs (AMD EPYC 9755).", "the phases relaxed again in LDA, in our DFT code, with steps from PET-MAD (95 atoms): 379 s on 8 vCPUs (AMD EPYC 9755).", "LDA relaxations and responses to fields and strains, for 3 phases, in our DFT code (95 atoms): 1,989 s on 16 vCPUs (Intel Xeon).", "HSE06 single points in our DFT code, with a search for lower electronic states (95 atoms): 857 s on 16 vCPUs (AMD EPYC)."]}